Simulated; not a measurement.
{"formula": "BaMnO3", "space_group": "R-3m", "property": "surface energy and band edges", "of": {"face": "(1 0 -1 4)", "termination": "half a plane of O, with Mn at 0.09 Å beneath it as cut"}, "method": {"name": "r²SCAN+U (U = 1.7 eV on Mn) on a slab, with HSE06 for the band edges that are marked so", "program": "dft", "known_error": "Magnets with a gap are untested, and on ten faces of other crystals ionisation energies were on average 0.8 eV too low in r²SCAN and 0.4 eV off in HSE06, and up to 1.7 and 1.1 too low. No slab in those tests had a U."}, "notes": ["The slab was started in the crystal's magnetic order, and no other was tried at the face.", "The band edges are the crystal's own, and leave out the face's states in the gap.", "The moments are sizes, for each element's outermost atoms, however deep those lie. Each is within a sphere whose radius is about 0.4 of its atom's shortest bond, so a change in that bond at the face changes the value by that alone.", "The cut leaves half of one plane on each side, and a face that ends in a whole plane can have very different values.", "The cut breaks 25.8 Ba–O (2.84 to 2.96 Å) and 7.4 Mn–O (1.92 Å) bonds per nm², for the two new faces together.", "With a U, the d or f electrons at a face may have several states, and no other was sought.", "The slab is bare and stoichiometric. A learned potential (PET-OMat) chose its cut and starting positions, from which r²SCAN+U relaxed it, with its middle held. A reconstruction may have been missed.", "The remaining notes are on the crystal's structure and ground state.", "In our tests on oxides, the gap in r²SCAN with a U missed measured ones by 0.5 eV on average, and was about as often too wide as too narrow.", "r²SCAN+U can choose the wrong magnetic order, or give one to a crystal that really has none."], "caution": "Some of these results are doubtful; see the notes after them.", "structure": {"cell": {"a": 5.673, "c": 20.963}, "sites": [["Ba", "3a", 0, 0, 0], ["Ba", "6c", 0, 0, 0.2193], ["Mn", "3b", 0, 0, 0.5], ["Mn", "6c", 0, 0, 0.3813], ["O", "9e", 0.5, 0, 0], ["O", "18h", 0.1469, 0.8531, 0.5585]], "relaxed_in": "r²SCAN+U (U = 1.7 eV on Mn)", "starting_structure": "a calculated one from the Materials Project", "slab": {"atoms": 150, "thickness_A": 17.9, "surface_cell": {"a": 5.67, "b": 19.16, "gamma": 90.0}}}, "values": {"surface_energy_J_per_m2": 1.09, "ionisation_energy_eV": 6.12, "electron_affinity_eV": 3.75, "ionisation_energy_hse06_eV": 6.87, "electron_affinity_hse06_eV": 3.31, "gap_at_face_eV": 1.89, "filled_surface_states_above_valence_top_eV": 0.33, "empty_surface_states_below_conduction_bottom_eV": 0.15, "tensile_surface_stress_averaged_over_directions_N_per_m": 0.9, "outer_atoms_move_out_from_slab_middle_A": {"O": 0.43}, "moment_within_spheres_of_topmost_atoms_μB": {"Mn": 2.28}, "their_moment_within_spheres_in_the_crystal_μB": {"Mn": 2.57}}, "ground_state": {"method": "r²SCAN+U", "program": "dft", "energy_above_hull_meV_per_atom": 0, "magnetic_order": "antiferromagnetic"}, "notes_on_the_results": {"notes": ["Relaxing moves O atoms by up to 1.5 Å, so the values are of a face that has rearranged, and may no longer end as it was cut.", "The surface stress isn't converged with thickness: a thinner slab gives 0.6 N/m."]}, "run_times": {"this_property": ["The learned potential PET-OMat, first guess at the structure, which DFT may not use (30 atoms): 15 s on 4 vCPUs (Intel Xeon).", "The learned potential PET-OMat, screening and relaxations of candidate slabs, 4 runs: from 71 s (at most 96 atoms, 1 face) to 8.3 min (at most 200 atoms, 6 faces) on 16 vCPUs, summing to 15 min.", "r²SCAN+U single point, 11 runs (spin-polarised, cell with vacuum): from 37 s (90 atoms, 3 k-points) to 5.6 min (150 atoms, 8 k-points) on 16 vCPUs (AMD EPYC), summing to 30 min.", "r²SCAN+U single point, 4 runs (spin-polarised): from 67 s (30 atoms, 48 k-points) to 7.9 min (90 atoms, 8 k-points, cell with vacuum) on 4 vCPUs (Intel Xeon), summing to 12 min.", "r²SCAN+U single point (90 atoms, 8 k-points, spin-polarised, cell with vacuum): 6 s on one H100 GPU.", "r²SCAN+U relaxation in a fixed cell (90 atoms, 6 k-points, spin-polarised, cell with vacuum, 6 steps): 9 s on one H100 GPU.", "r²SCAN+U relaxation in a fixed cell (90 atoms, 6 k-points, spin-polarised, cell with vacuum, 7 steps): 1.8 min on 16 vCPUs (Intel Xeon 6975P-C).", "r²SCAN+U relaxation in a fixed cell, 6 runs (spin-polarised, cell with vacuum): from 98 s (90 atoms, 3 k-points, 7 steps) to 5.9 min (150 atoms, 6 k-points, 5 steps) on 16 vCPUs (AMD EPYC), summing to 23 min.", "r²SCAN+U single point with band energies, 4 runs (150 atoms, 8 k-points, spin-polarised, cell with vacuum): from 8.0 min to 13 min (both of those: bands at 18 k-points) on 16 vCPUs, summing to 42 min.", "r²SCAN+U single point with band energies (30 atoms, 25 k-points, bands at 1 k-point, spin-polarised): 19 s on 4 vCPUs (AMD EPYC).", "HSE06 single point with band energies (30 atoms, 25 k-points, bands at 1 k-point, spin-polarised): 63 s on 16 vCPUs (Intel Xeon).", "HSE06 single point, 4 runs (90 atoms, 3 k-points, spin-polarised, cell with vacuum): 5.5 to 7.9 min each on 16 vCPUs (AMD EPYC), summing to 27 min.", "Together these used 38 vCPU-hours and 14 s of an H100.", "These runs were for 4 cuts of its faces together."]}}